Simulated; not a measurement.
{"formula": "Cu2MgO4", "space_group": "I4_1/amd", "property": "lattice thermal conductivity", "of": {"temperature_K": 300}, "method": {"name": "the phonons' Boltzmann equation with three-phonon, four-phonon and isotope scattering, and wave-like tunnelling between branches, on forces from r²SCAN", "program": "The DFT code, phono3py 4.13 and FourPhonon 1.3, with our own scripts for the force constants", "known_error": "In our test of r²SCAN near 300 K on 44 crystals that are bonded in three dimensions, it lay typically 13% above single crystals' measured values and 50% above polycrystals', and one in ten was off by a factor of 2."}, "notes": ["The conductivity is a mean over directions, for the perfect lattice as it is at 0 K, whether or not that survives to this temperature.", "The force constants were fitted to the forces in 72 randomly displaced supercells, with Born charges found by perturbation theory with r²SCAN.", "The strongest bonds set the cubic forces' share, which says little of a loosely held atom.", "The carriers' medians are weighted by the heat that each mode carries, and that of the free path needn't be the product of the other two. These medians follow whichever modes still carry the heat, so more scattering can raise them.", "The carriers' speed along a direction is only its part that way, and the figures that name no direction are of the mean.", "Branches are counted from the lowest at each wavevector.", "The phonons' mesh has 810 wavevectors, and a listed mode's share of the heat is that of all its equivalent wavevectors together. The modes nearest Γ also stand for the longer waves that the mesh misses, so their shares, and those of the lowest frequencies, depend on the mesh.", "Tunnelling between branches is in the conductivity, and is left out of the shares of the heat and of the medians.", "The crystal is taken as perfectly ordered, and any mixing of its elements on one kind of site, as in a solid solution, would usually lower the conductivity, and greatly if their masses differ widely.", "Wavevectors q are in the reciprocal axes of the conventional cell.", "The remaining notes are on the crystal's structure and ground state.", "In our tests on oxides and fluorides of Cu or Ag that is beyond divalent, the gap in r²SCAN was typically 45 to 65% narrower than HSE06's, which may itself be too wide."], "caution": "The crystal's structure or ground state is in some doubt; see the notes after the results.", "structure": {"origin_choice": 2, "cell": {"a": 5.409, "c": 10.755}, "sites": [["Cu", "8c", 0, 0, 0], ["Mg", "4b", 0, 0.25, 0.375], ["O", "16h", 0, 0.0241, 0.7466]], "relaxed_in": "r²SCAN", "starting_structure": "a calculated one from the Materials Project"}, "values": {"conductivity_W_per_m_K": 26, "conductivity_by_axis_W_per_m_K": {"a": 36, "b": 36, "c": 5.7}, "isotopically_pure_conductivity_W_per_m_K": 27, "conductivity_in_100_nm_grains_W_per_m_K": 17, "conductivity_by_axis_within_one_100_nm_grain_W_per_m_K": {"a": 24, "b": 24, "c": 3.0}, "frequency_below_which_heat_is_carried_in_100_nm_grains_cm-1": {"50%": 127, "90%": 288}, "percent_of_heat_by_the_lowest_three_branches_in_100_nm_grains": 38, "lattice_thermal_diffusivity_mm2_per_s": 9.7, "isochoric_heat_capacity_MJ_per_m3_K": 2.7, "heat_carriers": {"median_free_path_nm": 45, "median_speed_km_per_s": 4.1, "median_lifetime_ps": 11, "percent_of_heat_capacity_that_carries_half_the_heat": 3.5}, "heat_carriers_along_the_best_direction": {"median_speed_km_per_s": 3.4, "median_lifetime_ps": 10, "percent_of_heat_capacity_that_carries_half_the_heat": 2.6}, "heat_carriers_along_the_worst_direction": {"median_speed_km_per_s": 2.0, "median_lifetime_ps": 25, "percent_of_heat_capacity_that_carries_half_the_heat": 0.33}, "frequency_below_which_heat_is_carried_cm-1": {"50%": 96, "90%": 246}, "percent_of_heat_by_frequency_cm-1": {"0 to 50": 11, "50 to 100": 41, "100 to 150": 24, "150 to 200": 9, "200 to 250": 6, "250 to 300": 4, "over 300": 5}, "percent_of_heat_by_branch": {"1": 14, "2": 22, "3": 14, "4": 7, "5": 9, "6": 8, "7 to 42": 26}, "modes_that_carry_the_most_heat": [{"branch": 3, "at": "q = (1/9, 0, 0)", "equivalent_wavevectors": 4, "frequency_cm-1": 51, "speed_km_per_s": 7.0, "lifetime_ps": 48, "percent_of_heat": 2.4}, {"branch": 2, "at": "q = (2/9, 1/9, 1/5)", "equivalent_wavevectors": 16, "frequency_cm-1": 57, "speed_km_per_s": 5.6, "lifetime_ps": 28, "percent_of_heat": 2.2}, {"branch": 3, "at": "q = (1/9, 0, 1/5)", "equivalent_wavevectors": 8, "frequency_cm-1": 55, "speed_km_per_s": 6.5, "lifetime_ps": 30, "percent_of_heat": 2.1}, {"branch": 2, "at": "q = (1/9, 1/9, 1/5)", "equivalent_wavevectors": 8, "frequency_cm-1": 48, "speed_km_per_s": 4.2, "lifetime_ps": 58, "percent_of_heat": 1.6}, {"branch": 2, "at": "q = (2/9, 1/9, 0)", "equivalent_wavevectors": 8, "frequency_cm-1": 54, "speed_km_per_s": 6.1, "lifetime_ps": 30, "percent_of_heat": 1.4}, {"branch": 2, "at": "q = (1/3, 1/9, 1/5)", "equivalent_wavevectors": 16, "frequency_cm-1": 67, "speed_km_per_s": 5.8, "lifetime_ps": 18, "percent_of_heat": 1.4}, {"branch": 2, "at": "q = (2/9, 1/9, 2/5)", "equivalent_wavevectors": 16, "frequency_cm-1": 64, "speed_km_per_s": 4.8, "lifetime_ps": 24, "percent_of_heat": 1.3}, {"branch": 2, "at": "q = (1/9, 1/9, 0)", "equivalent_wavevectors": 4, "frequency_cm-1": 45, "speed_km_per_s": 4.4, "lifetime_ps": 75, "percent_of_heat": 1.3}], "heat_capacity_weighted_anharmonic_linewidth_percent_of_frequency": 0.98, "cubic_forces_at_classical_thermal_displacements_percent_of_harmonic": 16, "four_phonon_percent_of_heat_carrying_phonons_scattering": 8, "tunnelling_percent_of_conductivity": 3}, "ground_state": {"method": "r²SCAN", "program": "dft", "energy_above_hull_meV_per_atom": 46, "magnetic_order": "none"}, "notes_on_the_results": {"notes": ["The conductivity would be 9% higher without four-phonon scattering, and 2% lower in the relaxation-time approximation.", "Our own correction for the longest sound waves, which phono3py's mesh samples poorly, gives 5% of the conductivity.", "The grains' walls are taken to scatter every phonon. The conductivity in grains includes 0.85 W/(m K) of tunnelling, which was calculated again with the walls' scattering added to the modes' widths. The values by axis within one grain include tunnelling.", "Tunnelling isn't calculated again for the mean values without four-phonon scattering and with one isotope of each element, but is held at 0.84 W/(m K).", "By the fitted force constants, the lowest optical mode at Γ is 81 cm⁻¹, moving the atoms mostly perpendicular to c, with 62% of its kinetic energy on Cu and 29% on O; and the lowest mode of the waves that double the cell, at q = (1/2, 0, 1/2), is 45 cm⁻¹, moving the atoms mostly perpendicular to c, with 67% of its kinetic energy on Cu and 33% on O. A mode can be low because its atoms are heavy, so these shares needn't show which atom is held most loosely.", "A separate calculation of its harmonic spectrum, by frozen waves, found no imaginary mode at its own wavevectors.", "The remaining notes are on the crystal's structure and ground state.", "Another structure of this formula, one from the Materials Project in space group I4_1/a, lies 35 meV per atom below the crystal."]}, "run_times": {"this_property": ["Drawing of randomly displaced supercells: 1 s on 4 vCPUs (Intel Xeon).", "r²SCAN single point, 70 runs: from 8 s (56 atoms, 12 k-points) to 28 s (70 atoms, 24 k-points) on 16 vCPUs (AMD EPYC), summing to 17 min.", "r²SCAN single point, 6 runs (42 atoms): from 25 s (9 k-points) to 31 s (12 k-points) on 4 vCPUs (AMD EPYC), summing to 2.9 min.", "r²SCAN DFPT permittivity and Born charges with their ground state (14 atoms, 147 k-points, further k-points of its own for the field's response): 17 s on 16 vCPUs (AMD EPYC).", "phono3py and FourPhonon, phonon Boltzmann transport with three-phonon scattering and randomly sampled four-phonon processes, after a fit of force constants to given forces (14 atoms, 810 three-phonon q-points): 3.9 min on 16 vCPUs (AMD EPYC).", "Together these used 5.9 vCPU-hours."]}}